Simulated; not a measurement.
{"formula": "ZnGaAlSe4", "space_group": "I-4", "property": "Seebeck coefficient against doping and temperature", "of": {"carriers": "holes"}, "method": {"name": "Boltzmann equation at a constant relaxation time, on HSE06's bands with spin–orbit coupling, as our own script fitted them to its levels and r²SCAN's", "program": "The DFT code and BoltzTraP2 26.3.1", "known_error": "In our only tests with gaps over 1 eV in r²SCAN, on three oxides and TiCoSb, whose gaps reach 2.2 eV, it fell short of all 14 measured coefficients, typically by a third."}, "notes": ["BoltzTraP2 interpolated the bands from 257 k-points that symmetry leaves distinct, and misses further points near the edges by about 1 meV.", "Each mass is that of one parabolic band with as many holes and the same conductivity or Seebeck coefficient.", "The values without an axis are for grains of all orientations side by side.", "While one sign of carrier conducts, the coefficient depends on how the relaxation time changes with energy, and not on its length. The second set of values has scattering in proportion to the density of states, which in doped crystals missed measurements by more, nearly always falling short, and sometimes had the wrong sign.", "Doping only moves the Fermi level in the static crystal's bands, which is crude at 10²¹ per cm³. Phonon drag and polarons are left out, and whether the crystal can be so doped or so heated isn't calculated.", "The remaining notes are on the crystal's structure and ground state.", "The gap in r²SCAN is typically 20 to 30% too narrow, by our tests."], "caution": "Some of these results are doubtful; see the notes after them.", "structure": {"cell": {"a": 5.573, "c": 10.901}, "sites": [["Zn", "2a", 0, 0, 0], ["Ga", "2b", 0, 0, 0.5], ["Al", "2c", 0, 0.5, 0.25], ["Se", "8g", 0.2385, 0.2542, 0.6327]], "relaxed_in": "r²SCAN", "starting_structure": "a calculated one, made by putting other elements into a structure from the Materials Project or the Crystallography Open Database and relaxing it with the learned potential PET-OMat"}, "values": {"net_doping_per_cm3": [1e+18, 1e+19, 1e+20, 1e+21], "seebeck_coefficient_microvolt_per_K": {"300 K": [530, 339, 177, 69], "600 K": [666, 469, 280, 125], "900 K": [734, 536, 341, 164]}, "seebeck_coefficient_with_scattering_by_density_of_states_microvolt_per_K": {"300 K": [393, 209, 90, 24], "600 K": [546, 350, 175, 54], "900 K": [628, 430, 241, 86]}, "seebeck_coefficient_by_axis_microvolt_per_K": {"a": {"300 K": [523, 333, 176, 67], "600 K": [662, 465, 276, 120], "900 K": [729, 531, 336, 158]}, "c": {"300 K": [544, 351, 181, 72], "600 K": [674, 477, 287, 134], "900 K": [745, 547, 352, 176]}}, "conductivity_over_relaxation_time_1e18_per_ohm_m_s": {"300 K": [0.03, 0.29, 2.7, 24], "600 K": [0.026, 0.26, 2.5, 23], "900 K": [0.023, 0.23, 2.2, 20]}, "conductivity_over_relaxation_time_by_axis_1e18_per_ohm_m_s": {"a": {"300 K": [0.031, 0.3, 2.8, 24], "600 K": [0.026, 0.26, 2.5, 22], "900 K": [0.022, 0.22, 2.2, 19]}, "c": {"300 K": [0.027, 0.27, 2.7, 25], "600 K": [0.026, 0.26, 2.5, 24], "900 K": [0.024, 0.24, 2.3, 22]}}, "fermi_level_below_the_valence_band_top_eV": {"300 K": [-0.08, -0.02, 0.06, 0.21], "600 K": [-0.24, -0.12, 0.01, 0.18], "900 K": [-0.43, -0.26, -0.07, 0.15]}, "conductivity_mass_in_electron_masses": {"300 K": [0.95, 0.96, 1.0, 1.2], "600 K": [1.1, 1.1, 1.1, 1.2], "900 K": [1.2, 1.2, 1.3, 1.4]}, "seebeck_mass_in_electron_masses": {"300 K": [1.3, 1.4, 1.7, 2.4], "600 K": [1.9, 1.9, 2.0, 2.4], "900 K": [2.2, 2.2, 2.2, 2.3]}, "highest_power_factor_over_relaxation_time_1e10_W_per_m_K2_s": {"300 K": 11, "600 K": 35, "900 K": 54}, "doping_at_that_power_factor_per_cm3": {"300 K": 9e+20, "600 K": 1e+21, "900 K": 1e+21}, "seebeck_coefficient_at_that_power_factor_microvolt_per_K": {"300 K": 72, "600 K": 125, "900 K": 164}, "with_a_coefficient_of_at_least_100_microvolt_per_K": {"highest_power_factor_over_relaxation_time_1e10_W_per_m_K2_s": {"300 K": 11}, "doping_at_that_power_factor_per_cm3": {"300 K": 4e+20}, "seebeck_coefficient_at_that_power_factor_microvolt_per_K": {"300 K": 102}}, "gap_of_these_bands_eV": 2.61}, "ground_state": {"method": "r²SCAN", "program": "dft", "energy_above_hull_meV_per_atom": 2, "magnetic_order": "none"}, "notes_on_the_results": {"notes": ["The bands are r²SCAN's, corrected by a fit to HSE06's own levels at 42 k-points. Near the edges the fit misses a point that is left out of it by about 1 meV, on average.", "The bands have a gap of 2.61 eV, against a gap of 2.14 eV in r²SCAN with spin–orbit coupling.", "Within 0.3 eV of their top, the valence bands have maxima at Γ (one valley) and at Γ (one valley, 0.05 eV lower).", "The highest power factor is sought among the dopings of 10¹⁷ to 10²¹ per cm³ that give the coefficient the carriers' own sign, and leave the Fermi level within 0.5 eV of the gap. At 600 and 900 K it is still rising at one of those limits. At 300 K its coefficient is under 100 μV/K in size, so the carriers' own conduction of heat would leave a poor thermoelectric."]}, "run_times": {"this_property": ["r²SCAN+SOC single point with band energies, 3 runs (7 atoms, 4×4×4 k-mesh): from 16 s (bands at 120 k-points) to 58 s (bands at 127 k-points) on 16 vCPUs, summing to 96 s.", "r²SCAN+SOC single point with band energies, 2 runs (7 atoms, 4×4×4 k-mesh): 22 s (bands at 3 k-points) and 23 s (bands at 6 k-points) on 4 vCPUs (Intel Xeon).", "Gaussian-process model of a hybrid's correction to the bands, 3 runs: 2 s each on 4 vCPUs (AMD EPYC), summing to 6 s.", "HSE06+SOC single point with band energies, 2 runs (7 atoms, 3×3×3 k-mesh, light settings): 50 s (bands at 16 k-points) and 2.0 min (bands at 20 k-points) on 16 vCPUs.", "BoltzTraP2, band interpolation and Boltzmann transport (7 atoms, 14 bands, 257 irreducible k-points): 26 s on 4 vCPUs (AMD EPYC).", "BoltzTraP2, band interpolation and search for valleys (7 atoms, 14 bands, 257 irreducible k-points): 18 s on 4 vCPUs (AMD EPYC).", "Together these used 77 vCPU-minutes."]}}